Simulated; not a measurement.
{"formula": "CaY4S7", "space_group": "Cm", "property": "Bader charges", "method": {"name": "r²SCAN, with Bader's analysis of the density", "program": "our DFT code", "known_error": "In our tests on over 100 crystals, our DFT code's and VASP's mean charges of an element differed by 0.01 e in the median, and by about 0.3 e at most, in perchlorates, where our DFT code's match a calculation with all the electrons."}, "notes": ["Sites are numbered by element in the order of the structure's list, and are given only where an element's atoms differ by 0.05 e or more.", "A Bader charge is not an oxidation state: in a salt it's usually smaller, and in an alloy it also counts how the atoms share the space.", "Our own script averages the atoms' charges, and gives any maximum of the density on a bond between two like atoms of a non-metal or metalloid to those atoms.", "The remaining notes are on the crystal's structure and ground state.", "The gap in r²SCAN is typically 20 to 30% too narrow, by our tests."], "values": {"mean_charges_e": {"Ca": 1.51, "Y": 2.04, "S": -1.38}, "charges_of_unlike_sites_e": {"S1": -1.35, "S2": -1.36, "S3": -1.43, "S4": -1.38, "S5": -1.39, "S6": -1.38, "S7": -1.41}, "mean_basin_volumes_Å3": {"Ca": 13.0, "Y": 14.6, "S": 29.5}}, "structure": {"cell": {"a": 12.869, "b": 3.837, "c": 11.657, "beta": 104.87}, "sites": [["Ca", "2a", 0, 0, 0], ["Y", "2a", 0.1199, 0, 0.4189], ["Y", "2a", 0.2278, 0, 0.8439], ["Y", "2a", 0.4252, 0, 0.6193], ["Y", "2a", 0.8138, 0, 0.2283], ["S", "2a", 0.0755, 0, 0.632], ["S", "2a", 0.1613, 0, 0.2073], ["S", "2a", 0.3682, 0, 0.0683], ["S", "2a", 0.4616, 0, 0.3711], ["S", "2a", 0.6067, 0, 0.9023], ["S", "2a", 0.7786, 0, 0.4724], ["S", "2a", 0.8505, 0, 0.7697]], "relaxed_in": "r²SCAN", "starting_structure": "a calculated one from the Alexandria database"}, "ground_state": {"method": "r²SCAN", "program": "our DFT code", "energy_above_hull_meV_per_atom": 27, "magnetic_order": "none"}, "run_times": {"this_property": ["Our DFT code, r²SCAN single point with Bader charges (12 atoms, 150 k-points): 40 s on 4 vCPUs (AMD EPYC)."]}}